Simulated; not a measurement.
{"formula": "Mn2NiIn", "space_group": "F-43m", "property": "plasma frequency and Fermi velocity", "method": {"name": "r²SCAN", "program": "The DFT code and BoltzTraP2 26.3.1", "known_error": "In our tests on 28 metals, its plasma frequencies missed the measured ones by 13% in the median and were mostly too high, most of all in the magnets Fe and FeSn, at 1.7 and 2.6 times the measured."}, "notes": ["BoltzTraP2 interpolated the bands from 120 irreducible k-points. The sums over the Fermi surface are at 300 K, without spin–orbit coupling. The plasma frequency is Drude's, unscreened. All electrons are taken to have one mean free path λ, which isn't calculated. Correlations that make electrons heavier are left out.", "These are the figures of the magnetic order that is given, and can change much with that order.", "The remaining notes are on the crystal's structure and ground state.", "r²SCAN can give a metal moments that are too large, or that the real one lacks, and can choose the wrong order.", "r²SCAN's large moments on Mn made several metals' volumes over 5% too large in our tests."], "structure": {"cell": {"a": 6.2}, "sites": [["Mn", "4a", 0, 0, 0], ["Mn", "4c", 0.25, 0.25, 0.25], ["Ni", "4b", 0.5, 0.5, 0.5], ["In", "4d", 0.75, 0.75, 0.75]], "relaxed_in": "r²SCAN", "starting_structure": "a calculated one from the Alexandria database"}, "values": {"plasma_frequency_eV": 4.46, "rms_fermi_velocity_1e5_m_per_s": 4.98, "resistivity_times_mean_free_path_1e-16_ohm_m2": 12.8, "spin_polarisation_of_current_percent": -21}, "ground_state": {"method": "r²SCAN", "program": "dft", "energy_above_hull_meV_per_atom": 70, "magnetic_order": "ferrimagnetic"}, "notes_on_the_results": {"notes": ["The mean plasma frequency is 2.81 eV for the majority spin and 3.46 eV for the minority spin, which add in squares. In these sums the two spins have 0.22 and 0.24 states per eV and atom, with root-mean-square velocities of 4.57 and 5.32 × 10⁵ m/s. With one relaxation time, the current's spin polarisation is 21%, in favour of the minority spin."]}, "run_times": {"this_property": ["r²SCAN single point with band energies, 3 runs (4 atoms, 15×15×15 k-mesh, spin-polarised): from 21 s (bands at 56 k-points) to 52 s (bands at 320 k-points) on 4 vCPUs (Intel Xeon), summing to 98 s.", "BoltzTraP2, band interpolation and Boltzmann transport, 2 runs (4 atoms, 8 bands): 12 s (56 irreducible k-points) and 13 s (120 irreducible k-points) on 4 vCPUs (AMD EPYC).", "Together these used 8.2 vCPU-minutes."]}}